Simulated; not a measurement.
{"formula": "LaCuMgS3", "space_group": "P2_1/m", "property": "orbital make-up of the electronic states", "method": {"name": "r²SCAN, with Löwdin's projections of the states", "program": "our DFT code", "known_error": "In our tests on 61 crystals, our DFT code and VASP agreed within 0.05 eV on a centre and 1 point on a share nine times in ten, but another choice of orbitals often changes a share by 10 to 60% of itself, and typically moves a centre by 0.1 eV, or by 0.3 for an early metal's d and 0.7 for a metal's p."}, "notes": ["Our DFT code projects the states on free atoms' orbitals, made orthogonal by Löwdin's method, and our own script averages over energy, so counts and shares are approximate.", "A shell's centre is the mean energy of the middle 80% of its filled states, over all its element's atoms, and its marks are the means around their 10% and 90% points. Its count includes its share of the bonds, so a formally empty shell has one too.", "Energies are from the valence-band top, and states are counted down to −12 eV, or −17 for La 5d and S 3p. A shell may have gaps between its marks, so its centre is a mean and needn't be a level. Weight in a distant band can pull a mark far out, and the centre too.", "The shares of the highest filled and the lowest empty state are means over any states that are degenerate with them. Those within 0.3 eV can differ, since a flatter band nearby can outweigh that state.", "The rest of the states lies in shells that aren't named, such as most elements' outer s, or in no orbital, as between the atoms. Most metals' empty p shells aren't projected on, so their neighbours' counts and shares take in part of that weight.", "The d shell of La is wide enough to take in part of the neighbours' states, so its weight in the filled states can be too high.", "The f shell of La is empty in the free atom, so its count is mixed in from other states, and its weight in the filled states depends much on the projection.", "r²SCAN puts the empty f levels of La too low, so their share of the lowest empty states can be too high.", "The remaining notes are on the crystal's structure and ground state.", "r²SCAN puts Cu's and Ag's filled d levels too high, so such a compound's gap is typically 0.6 to 1.1 eV too narrow, and can close."], "values": {"filled_shells": {"La 5d": {"electrons_per_atom": 1.8, "centre_eV": null, "lower_mark_eV": null, "upper_mark_eV": -1.3}, "La 4f": {"electrons_per_atom": 0.2, "centre_eV": -2.11, "lower_mark_eV": -4.2, "upper_mark_eV": -0.6}, "Cu 3d": {"electrons_per_atom": 9.7, "centre_eV": -2.14, "lower_mark_eV": -4.0, "upper_mark_eV": -0.8}, "S 3p": {"electrons_per_atom": 5.0, "centre_eV": -3.11, "lower_mark_eV": -5.0, "upper_mark_eV": -1.1}}, "shares_within_0.3_eV_of_the_valence_band_top_percent": {"S 3p": 47, "Cu 3d": 45, "La 5d": 4, "La 4f": 2, "the rest": 2}, "shares_within_0.3_eV_of_the_conduction_band_bottom_percent": {"La 5d": 69, "S 3p": 11, "La 4f": 4, "Cu 3d": 2, "the rest": 14}, "shares_of_the_highest_filled_state_percent": {"S 3p": 49, "Cu 3d": 43, "La 5d": 6, "La 4f": 2, "the rest": 1}, "shares_of_the_lowest_empty_state_percent": {"La 5d": 73, "S 3p": 9, "Cu 3d": 1, "La 4f": 1, "the rest": 16}}, "structure": {"cell": {"a": 7.75, "b": 3.856, "c": 8.383, "beta": 103.92}, "sites": [["La", "2e", 0.1933, 0.25, 0.2411], ["Cu", "2e", 0.0847, 0.25, 0.585], ["Mg", "2e", 0.662, 0.25, 0.1538], ["S", "2e", 0.1021, 0.25, 0.8639], ["S", "2e", 0.5645, 0.25, 0.8417], ["S", "2e", 0.7679, 0.25, 0.4789]], "relaxed_in": "r²SCAN", "starting_structure": "a calculated one from the Alexandria database"}, "ground_state": {"method": "r²SCAN", "program": "our DFT code", "energy_above_hull_meV_per_atom": 38, "magnetic_order": "none"}, "notes_on_the_results": {"notes": ["Part of La 5d lies far down, among the s bands, which pull its lower mark down to −12.5 eV, and can pull its centre too, which comes out at −4.24 eV, so neither is given as a value."]}, "run_times": {"this_property": ["Our DFT code, r²SCAN single point with density of states (12 atoms, 84 k-points, 840-point k-mesh for the density of states): 29 s on 16 vCPUs (AMD EPYC)."]}}